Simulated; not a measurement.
{"formula": "Ag2MnSnBr6", "space_group": "R-3", "property": "magnetic ground state among collinear orders", "method": {"name": "r²SCAN+U+rVV10 (U = 1.7 eV on Mn)", "program": "dft", "known_error": "On oxides and halides with a U in our tests, it told rightly whether a magnet has a net moment or is an antiferromagnet in 158 of 184, missed measured ordered moments by 0.3 μB on average, and gave an order to 10 of 11 that really have none. Its competing phases and elements may have used any of our builds. Put on one zero, their energies agreed within 0.13 meV per atom in nine of ten, but about one magnetic run in fifty ended in another state."}, "notes": ["The moments are spins alone, and a site's is that within a sphere whose radius is about 0.4 of its atom's shortest bond.", "The values with spin–orbit coupling rest on a further run, with no atom moved and the spins started along c. All the others leave it out.", "In our tests on five chlorides and bromides, the gap in r²SCAN with a U was up to 1.5 eV too narrow.", "The nearest spins form triangles, whose three spins can't all be opposed. So a non-collinear order, which this search leaves out, may be lower."], "caution": "Some of these results are doubtful; see the notes after them.", "values": {"magnetic_order": "antiferromagnetic", "kind_of_order_is_decided_in_this_method": true, "net_moment_μB_per_formula_unit": 0.0, "site_moments_μB": {"Mn": [4.56, -4.56]}, "with_spin_orbit": {"sizes_of_spin_moments_μB": {"Mn": 4.56}}, "without_it_on_the_same_k_points": {"sizes_of_spin_moments_μB": {"Mn": 4.56}}, "list_of_orders": [{"order": "the ground state's order (spins opposed in 2/3 of the Mn–Mn pairs at 6.99 Å and 1/3 at 7.79 Å)", "energy_meV_per_magnetic_atom": -4.3}, {"order": "spins opposed in none of the Mn–Mn pairs at 6.99 Å and all at 7.79 Å", "energy_meV_per_magnetic_atom": -3.8}, {"order": "spins opposed in 2/3 of the Mn–Mn pairs at 6.99 Å and 2/3 at 7.79 Å", "energy_meV_per_magnetic_atom": -0.8}, {"order": "parallel spins", "energy_meV_per_magnetic_atom": 0}]}, "structure": {"cell": {"a": 6.986, "c": 19.977}, "sites": [["Ag", "6c", 0, 0, 0.3274], ["Mn", "3a", 0, 0, 0], ["Sn", "3b", 0, 0, 0.5], ["Br", "18f", 0.0002, 0.3139, 0.9211]], "relaxed_in": "r²SCAN+U+rVV10 (U = 1.7 eV on Mn)", "starting_structure": "a calculated one from the Alexandria database"}, "ground_state": {"method": "r²SCAN+U+rVV10", "program": "dft", "energy_above_hull_meV_per_atom": 43}, "notes_on_the_results": {"notes": ["By their coarse meshes of k-points, the list's energies can be several meV off.", "The crystal's relaxation moved far from the starting structure.", "The crystal's relaxation began in space group R3 with 10 atoms in the primitive cell, and ended within 0.03 Å of the higher symmetry of space group R-3.", "Spins are opposed in 2/3 of the Mn–Mn pairs at 6.99 Å and in 1/3 at 7.79 Å. The spins form alternating (101) layers, 5.8 Å apart. With its spins parallel, the net moment is 5.00 μB per formula unit, which counts the spin outside the spheres too.", "This is the lowest state found from four collinear starts. The list's distances and energies, per Mn, are from rougher runs with fewer k-points, on the structure relaxed from parallel spins. With the two compared states relaxed and with the full k-points, this state lies 2.1 meV per Mn below parallel spins."]}}